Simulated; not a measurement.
{"material": "TiSe on AlSb(001)", "family": "metallic compounds on III–V and II–VI semiconductors", "design": {"semiconductor": "AlSb", "face": "(001)", "contact": "TiSe"}, "name": "TiSe on AlSb(001)", "semiconductor": "AlSb", "semiconductor_face": "(001)", "contact": "TiSe", "contact_structure": "relaxed from COD 1538229", "contact_space_group": "Pnma", "spin": "none, so any magnetic order is left out", "terminating_element": null, "segregated_element": null, "method": "Periodic cells of alternating semiconductor and contact, each with two interfaces and its own orientation of the contact, which takes the strain. The learned potential PET-MAD chose each cell's endings and arrangement. Our DFT code then relaxed all but the semiconductor's middle in r²SCAN (PAW, 480 eV). A barrier joins r²SCAN's Fermi level to the bulk's HSE06 band edges through the electrostatic potential in that middle, with spin–orbit coupling in the valence edge. It and the interface energy are means of the cell's two interfaces. The interface energy is against the bulk semiconductor and the strained contact, whose strain energy is the learned potential's, at the chemical potentials given, which are in the middle of any range that is left free, and against the pure element for any added atoms. That with no reservoir has each cell at the potentials that favour it least, of those that the two crystals allow. A relaxation has settled once its forces are under 0.12 eV/Å and the next step promises under 0.03 eV, or once they are under 0.35 eV/Å and two steps have gained under 0.03 eV.", "check_against_measurements": {"summary": "This method failed its comparison with measurements on such contacts. Against 47 published barriers of cleanly laid contacts on III–V crystals, nearly all pure metals and two on an antimony-covered face, it was 0.30 eV off (root mean square), and 0.19 eV too low on average. The difference between two contacts on one crystal was 0.22 eV off, which is worse than the 0.17 eV of predicting none, though the difference between two semiconductors under one metal did beat that. These compounds, the ordered alloys and interface energies are unchecked. So these values are this method's, and aren't known to be a real contact's.", "properties": {}}, "notes": ["every interface is clean and at 0 K; the search lets the outer 3 to 4 Å of each crystal mix, which for a reactive metal can take up most or all of the contact, as that may be only 11 Å thick", "the search is short and can miss the lowest arrangement, and the barriers have no image lowering or band bending", "the k-mesh is shifted to leave out the zone's centre, so states at a band's very edge aren't sampled; a negative barrier means that the Fermi level lies in the band, and its size is rough", "VASP supplied the band edges' small steps from the k-mesh to the true extrema, and the spin–orbit shift"], "caution": "Some of these results are doubtful; see the notes after them.", "electron_barrier_eV": 1.25, "hole_barrier_eV": 0.32, "hse06_band_gap_eV": 1.57, "interface_energy_J_per_m2": 0.54, "interface_energy_with_no_reservoir_J_per_m2": 1.08, "values_are": "means over the cells", "cells_without_a_result": 0, "barrier_standard_error_eV": 0.18, "barrier_standard_error_is": "from the difference between a cell's two interfaces", "chemical_potentials_against_the_elements_eV": {"Al": -0.27, "Sb": -0.27, "Ti": -1.27, "Se": -1.27}, "cells": [{"contact_face": "(010)", "contact_strains_percent": [-1.0, -4.3], "area_angstrom2": 38.2, "formula": "Al17Sb16Se16Ti13", "electron_barrier_eV": 1.12, "hole_barrier_eV": 0.45, "interface_energy_J_per_m2": 0.31, "rough_electron_barriers_at_the_semiconductors_upper_and_lower_faces_from_the_field_in_its_middle_eV": [1.34, 0.9], "k_mesh": [4, 4, 1], "largest_force_eV_per_angstrom": 0.071, "relaxation_settled": true, "thickest_mixed_layer_angstrom": 0.0, "contact_atoms": 29, "contact_atoms_over_3.6_angstrom_from_the_semiconductors": 20, "structure_from_the_learned_potential": {"lattice_angstrom": [[4.37, 4.37, 0.0], [-4.37, 4.37, 0.0], [-0.001, 0.301, 39.097]], "species": ["Ti", "Ti", "Se", "Se", "Se", "Se", "Al", "Al", "Sb", "Sb", "Al", "Al", "Sb", "Sb", "Al", "Al", "Sb", "Sb", "Al", "Al", "Sb", "Sb", "Al", "Al", "Sb", "Sb", "Al", "Al", "Sb", "Sb", "Al", "Al", "Sb", "Sb", "Al", "Al", "Sb", "Sb", "Al", "Ti", "Se", "Se", "Se", "Se", "Ti", "Ti", "Ti", "Ti", "Se", "Se", "Se", "Se", "Ti", "Ti", "Ti", "Ti", "Se", "Se", "Se", "Se", "Ti", "Ti"], "cartesian_positions_angstrom": [[-2.321, 6.244, -14.535], [0.173, 4.368, -14.473], [2.693, 4.515, -14.334], [-2.375, 3.683, -14.279], [0.29, 2.424, -12.681], [-0.274, 6.13, -12.653], [-2.22, 2.295, -11.93], [-2.184, 6.557, -11.184], [2.244, 4.565, -10.08], [-2.241, 4.232, -9.996], [0.026, 4.37, -8.553], [4.34, 4.37, -8.444], [0.025, 2.211, -6.959], [-0.024, 6.528, -6.959], [-2.185, 2.185, -5.408], [2.185, 2.185, -5.408], [-2.185, 4.37, -3.863], [2.185, 4.37, -3.863], [0.0, 0.0, -2.318], [0.0, 4.37, -2.318], [0.0, 2.185, -0.772], [0.0, 6.555, -0.772], [2.185, 6.555, 0.772], [2.185, 2.185, 0.772], [-2.185, 4.37, 2.318], [2.185, 4.37, 2.318], [0.0, 0.0, 3.863], [0.0, 4.37, 3.863], [0.0, 2.185, 5.408], [0.0, 6.555, 5.408], [-2.184, 2.183, 6.93], [2.182, 2.184, 6.988], [2.208, 4.414, 8.502], [-2.204, 4.321, 8.501], [-0.001, 4.387, 10.014], [0.002, 8.72, 10.102], [0.295, 2.234, 11.57], [-0.315, 6.503, 11.62], [2.183, 6.495, 12.414], [2.068, 2.142, 13.938], [-2.367, 4.023, 13.995], [2.578, 4.714, 14.049], [0.322, 2.812, 15.657], [-0.409, 6.377, 15.686], [-4.088, 4.642, 15.715], [2.106, 6.472, 15.861], [0.278, 4.744, 17.55], [1.998, 2.107, 17.474], [-2.358, 3.99, 17.571], [2.784, 4.701, 17.57], [-0.475, 6.479, 19.298], [0.278, 2.818, 19.29], [0.344, 0.327, 19.373], [2.029, 6.396, 19.338], [0.282, 4.758, 21.045], [1.972, 2.08, 21.09], [-2.329, 3.959, 21.137], [2.777, 4.687, 21.128], [-0.442, 6.44, 22.842], [0.274, 2.81, 22.838], [0.309, 0.301, 22.954], [2.05, 6.408, 22.884]]}, "structure_relaxed_in_r2scan": {"lattice_angstrom": [[4.37, 4.37, 0.0], [-4.37, 4.37, 0.0], [0.014, 0.292, 39.079]], "species": ["Ti", "Ti", "Se", "Se", "Se", "Se", "Al", "Al", "Sb", "Sb", "Al", "Al", "Sb", "Sb", "Al", "Al", "Sb", "Sb", "Al", "Al", "Sb", "Sb", "Al", "Al", "Sb", "Sb", "Al", "Al", "Sb", "Sb", "Al", "Al", "Sb", "Sb", "Al", "Al", "Sb", "Sb", "Al", "Ti", "Se", "Se", "Se", "Se", "Ti", "Ti", "Ti", "Ti", "Se", "Se", "Se", "Se", "Ti", "Ti", "Ti", "Ti", "Se", "Se", "Se", "Se", "Ti", "Ti"], "cartesian_positions_angstrom": [[-2.352, 6.239, -14.562], [0.154, 4.384, -14.468], [2.674, 4.484, -14.35], [-2.368, 3.701, -14.261], [0.277, 2.394, -12.668], [-0.24, 6.121, -12.599], [-2.217, 2.296, -11.895], [-2.184, 6.568, -11.207], [2.253, 4.556, -10.066], [-2.234, 4.249, -9.991], [0.032, 4.369, -8.542], [4.353, 4.37, -8.435], [0.021, 2.208, -6.95], [-0.02, 6.529, -6.951], [-2.185, 2.185, -5.408], [2.185, 2.185, -5.408], [-2.185, 4.37, -3.863], [2.185, 4.37, -3.863], [0.0, 0.0, -2.318], [0.0, 4.37, -2.318], [0.0, 2.185, -0.772], [0.0, 6.555, -0.772], [2.185, 6.555, 0.772], [2.185, 2.185, 0.772], [-2.185, 4.37, 2.318], [2.185, 4.37, 2.318], [0.0, 0.0, 3.863], [0.0, 4.37, 3.863], [0.0, 2.185, 5.408], [0.0, 6.555, 5.408], [-2.183, 2.185, 6.929], [2.184, 2.187, 6.979], [2.209, 4.41, 8.493], [-2.2, 4.334, 8.489], [0.001, 4.397, 10.0], [0.008, 8.728, 10.088], [0.274, 2.246, 11.568], [-0.304, 6.512, 11.619], [2.183, 6.483, 12.454], [2.064, 2.135, 13.924], [-2.36, 4.036, 13.979], [2.579, 4.697, 14.048], [0.309, 2.793, 15.657], [-0.418, 6.372, 15.684], [-4.058, 4.635, 15.744], [2.097, 6.483, 15.816], [0.27, 4.763, 17.537], [2.0, 2.094, 17.449], [-2.35, 3.981, 17.556], [2.763, 4.692, 17.542], [-0.46, 6.468, 19.298], [0.28, 2.816, 19.279], [0.349, 0.326, 19.334], [2.044, 6.385, 19.32], [0.281, 4.772, 21.058], [1.962, 2.092, 21.088], [-2.346, 3.971, 21.132], [2.773, 4.683, 21.108], [-0.438, 6.445, 22.841], [0.256, 2.806, 22.832], [0.313, 0.316, 22.975], [2.038, 6.378, 22.869]]}}, {"contact_face": "(001)", "contact_strains_percent": [7.0, -0.7], "area_angstrom2": 95.5, "formula": "Al40Sb45Se32Ti31", "electron_barrier_eV": 1.37, "hole_barrier_eV": 0.2, "interface_energy_J_per_m2": 0.77, "rough_electron_barriers_at_the_semiconductors_upper_and_lower_faces_from_the_field_in_its_middle_eV": [1.1, 1.64], "k_mesh": [4, 4, 1], "largest_force_eV_per_angstrom": 0.052, "relaxation_settled": true, "thickest_mixed_layer_angstrom": 0.0, "contact_atoms": 63, "contact_atoms_over_3.6_angstrom_from_the_semiconductors": 59, "structure_from_the_learned_potential": {"lattice_angstrom": [[4.37, 8.74, 0.0], [-8.74, 4.37, 0.0], [-4.309, -4.09, 41.777]], "species": ["Se", "Se", "Se", "Se", "Ti", "Ti", "Ti", "Ti", "Ti", "Ti", "Ti", "Se", "Se", "Se", "Se", "Se", "Se", "Se", "Se", "Sb", "Sb", "Sb", "Sb", "Sb", "Sb", "Al", "Al", "Al", "Al", "Al", "Sb", "Sb", "Sb", "Sb", "Sb", "Al", "Al", "Al", "Al", "Al", "Sb", "Sb", "Sb", "Sb", "Sb", "Al", "Al", "Al", "Al", "Al", "Sb", "Sb", "Sb", "Sb", "Sb", "Al", "Al", "Al", "Al", "Al", "Sb", "Sb", "Sb", "Sb", "Sb", "Al", "Al", "Al", "Al", "Al", "Sb", "Sb", "Sb", "Sb", "Sb", "Al", "Al", "Al", "Al", "Al", "Sb", "Sb", "Sb", "Sb", "Sb", "Al", "Al", "Al", "Al", "Al", "Sb", "Sb", "Sb", "Sb", "Sb", "Al", "Al", "Al", "Al", "Al", "Sb", "Sb", "Sb", "Sb", "Se", "Se", "Se", "Se", "Se", "Se", "Se", "Se", "Ti", "Ti", "Ti", "Ti", "Ti", "Ti", "Ti", "Ti", "Ti", "Ti", "Ti", "Ti", "Ti", "Ti", "Ti", "Ti", "Se", "Se", "Se", "Se", "Se", "Se", "Se", "Se", "Se", "Se", "Se", "Se", "Ti", "Ti", "Ti", "Ti", "Ti", "Ti", "Ti", "Ti"], "cartesian_positions_angstrom": [[-3.34, 2.985, -20.197], [-0.059, 4.072, -20.164], [-2.248, 10.618, -20.165], [-5.523, 9.524, -20.121], [-7.709, 5.154, -17.537], [2.134, 8.436, -17.553], [-2.237, 10.633, -17.54], [-3.344, 2.976, -17.537], [-0.067, 4.057, -17.541], [-4.424, 6.241, -17.463], [-5.504, 9.521, -17.403], [-3.279, 8.425, -16.723], [-0.05, 9.532, -16.775], [-6.654, 7.308, -16.572], [-1.159, 1.873, -16.621], [1.009, 6.262, -16.755], [-2.247, 5.12, -16.684], [-4.416, 11.746, -16.593], [-5.536, 4.054, -16.556], [-5.521, 9.359, -14.146], [-4.404, 6.837, -13.374], [0.03, 1.254, -13.252], [0.027, 10.297, -13.156], [0.04, 7.396, -13.21], [-4.289, 11.49, -12.633], [-6.552, 6.426, -11.761], [-2.184, 6.806, -11.762], [-2.132, 1.909, -11.669], [2.023, 6.714, -11.488], [-1.954, 10.856, -11.433], [-2.148, 4.377, -10.368], [2.088, 4.328, -10.195], [-6.417, 4.391, -9.996], [-2.274, 8.715, -9.892], [2.194, 8.766, -9.783], [-0.069, 4.371, -8.628], [-4.2, 4.388, -8.572], [-4.527, 8.731, -8.507], [-8.636, 4.376, -8.442], [-0.054, 8.743, -8.382], [-4.36, 2.244, -6.939], [-4.365, 6.542, -6.962], [-4.372, 10.907, -6.938], [0.004, 2.235, -6.965], [-0.014, 6.494, -6.949], [2.185, 6.555, -5.408], [-2.185, 2.185, -5.408], [-2.185, 6.555, -5.408], [-2.185, 10.925, -5.408], [-6.555, 6.555, -5.408], [2.185, 8.74, -3.863], [-2.185, 4.37, -3.863], [-2.185, 8.74, -3.863], [-6.555, 4.37, -3.863], [2.185, 4.37, -3.863], [-4.37, 8.74, -2.318], [0.0, 0.0, -2.318], [0.0, 4.37, -2.318], [0.0, 8.74, -2.318], [-4.37, 4.37, -2.318], [-4.37, 10.925, -0.772], [0.0, 2.185, -0.772], [0.0, 6.555, -0.772], [-4.37, 2.185, -0.772], [-4.37, 6.555, -0.772], [-2.185, 6.555, 0.772], [-2.185, 10.925, 0.772], [-6.555, 6.555, 0.772], [2.185, 6.555, 0.772], [-2.185, 2.185, 0.772], [-2.185, 8.74, 2.318], [-6.555, 4.37, 2.318], [2.185, 4.37, 2.318], [2.185, 8.74, 2.318], [-2.185, 4.37, 2.318], [0.0, 4.37, 3.863], [0.0, 8.74, 3.863], [-4.37, 4.37, 3.863], [-4.37, 8.74, 3.863], [-4.37, 13.11, 3.863], [0.0, 6.555, 5.408], [-4.37, 2.185, 5.408], [-4.37, 6.555, 5.408], [-4.37, 10.925, 5.408], [0.0, 2.185, 5.408], [-6.556, 6.554, 7.008], [2.192, 6.41, 6.946], [-2.196, 2.096, 6.929], [-2.176, 6.641, 6.927], [-2.194, 11.066, 6.946], [-2.187, 4.369, 8.289], [2.078, 8.58, 8.45], [-2.074, 8.896, 8.45], [-6.466, 4.414, 8.682], [2.094, 4.322, 8.684], [-0.132, 0.58, 9.72], [-4.238, 8.158, 9.717], [-4.085, 4.309, 10.145], [-0.289, 4.427, 10.144], [0.003, 8.737, 10.205], [-0.729, 2.222, 11.672], [-3.647, 6.513, 11.667], [-3.633, 2.145, 11.703], [-0.742, 6.588, 11.704], [-4.372, 10.909, 15.135], [-2.188, 4.354, 15.103], [1.099, 5.442, 15.123], [-5.472, 3.266, 15.127], [-6.557, 6.539, 15.112], [-0.002, 8.724, 15.126], [-1.095, 1.066, 15.154], [-3.28, 7.641, 15.154], [-1.086, 6.536, 16.065], [-4.37, 5.446, 16.076], [2.176, 7.625, 16.097], [-7.645, 4.358, 16.097], [-3.284, 2.171, 16.066], [-0.001, 3.261, 16.076], [-2.177, 9.82, 16.095], [-5.466, 8.719, 16.097], [1.094, 5.443, 17.752], [-2.184, 4.353, 17.738], [-4.37, 10.908, 17.759], [-5.464, 3.264, 17.757], [-6.556, 6.54, 17.748], [-1.092, 1.073, 17.771], [-3.278, 7.635, 17.771], [0.001, 8.722, 17.754], [-1.095, 6.536, 18.708], [-4.37, 5.445, 18.712], [2.182, 7.63, 18.728], [-7.649, 4.354, 18.728], [-0.005, 3.26, 18.714], [-3.278, 2.169, 18.707], [-5.466, 8.723, 18.728], [-2.184, 9.818, 18.724], [1.099, 5.44, 21.606], [-2.186, 4.338, 21.603], [4.378, 6.538, 21.671], [-5.469, 3.25, 21.738], [-1.089, 6.53, 22.536], [-4.35, 5.475, 22.498], [2.183, 7.615, 22.596], [1.066, -0.003, 22.562], [0.01, 3.258, 22.572], [-3.25, 2.142, 22.529], [3.275, 4.348, 22.586], [-2.198, 9.767, 22.568]]}, "structure_relaxed_in_r2scan": {"lattice_angstrom": [[4.37, 8.74, 0.0], [-8.74, 4.37, 0.0], [-4.299, -4.091, 41.798]], "species": ["Se", "Se", "Se", "Se", "Ti", "Ti", "Ti", "Ti", "Ti", "Ti", "Ti", "Se", "Se", "Se", "Se", "Se", "Se", "Se", "Se", "Sb", "Sb", "Sb", "Sb", "Sb", "Sb", "Al", "Al", "Al", "Al", "Al", "Sb", "Sb", "Sb", "Sb", "Sb", "Al", "Al", "Al", "Al", "Al", "Sb", "Sb", "Sb", "Sb", "Sb", "Al", "Al", "Al", "Al", "Al", "Sb", "Sb", "Sb", "Sb", "Sb", "Al", "Al", "Al", "Al", "Al", "Sb", "Sb", "Sb", "Sb", "Sb", "Al", "Al", "Al", "Al", "Al", "Sb", "Sb", "Sb", "Sb", "Sb", "Al", "Al", "Al", "Al", "Al", "Sb", "Sb", "Sb", "Sb", "Sb", "Al", "Al", "Al", "Al", "Al", "Sb", "Sb", "Sb", "Sb", "Sb", "Al", "Al", "Al", "Al", "Al", "Sb", "Sb", "Sb", "Sb", "Se", "Se", "Se", "Se", "Se", "Se", "Se", "Se", "Ti", "Ti", "Ti", "Ti", "Ti", "Ti", "Ti", "Ti", "Ti", "Ti", "Ti", "Ti", "Ti", "Ti", "Ti", "Ti", "Se", "Se", "Se", "Se", "Se", "Se", "Se", "Se", "Se", "Se", "Se", "Se", "Ti", "Ti", "Ti", "Ti", "Ti", "Ti", "Ti", "Ti"], "cartesian_positions_angstrom": [[-3.348, 2.99, -20.196], [-0.061, 4.061, -20.164], [-2.262, 10.637, -20.164], [-5.524, 9.523, -20.084], [-7.715, 5.153, -17.518], [2.088, 8.423, -17.542], [-2.242, 10.6, -17.523], [-3.353, 2.969, -17.529], [-0.076, 4.091, -17.526], [-4.402, 6.261, -17.418], [-5.534, 9.534, -17.381], [-3.301, 8.439, -16.686], [-0.059, 9.534, -16.759], [-6.653, 7.314, -16.576], [-1.162, 1.868, -16.626], [0.995, 6.266, -16.727], [-2.255, 5.108, -16.657], [-4.424, 11.748, -16.59], [-5.545, 4.055, -16.562], [-5.482, 9.388, -14.144], [-4.412, 6.848, -13.354], [0.026, 1.262, -13.242], [0.032, 10.295, -13.159], [0.035, 7.382, -13.214], [-4.28, 11.494, -12.631], [-6.575, 6.43, -11.734], [-2.175, 6.778, -11.742], [-2.136, 1.926, -11.658], [2.011, 6.7, -11.486], [-1.923, 10.859, -11.426], [-2.149, 4.367, -10.339], [2.097, 4.326, -10.175], [-6.421, 4.383, -9.994], [-2.257, 8.714, -9.908], [2.195, 8.76, -9.795], [-0.061, 4.366, -8.613], [-4.209, 4.384, -8.56], [-4.5, 8.732, -8.513], [-8.641, 4.37, -8.445], [-0.051, 8.735, -8.39], [-4.359, 2.232, -6.94], [-4.366, 6.545, -6.963], [-4.374, 10.904, -6.942], [0.004, 2.224, -6.964], [-0.012, 6.497, -6.949], [2.185, 6.555, -5.408], [-2.185, 2.185, -5.408], [-2.185, 6.555, -5.408], [-2.185, 10.925, -5.408], [-6.555, 6.555, -5.408], [2.185, 8.74, -3.863], [-2.185, 4.37, -3.863], [-2.185, 8.74, -3.863], [-6.555, 4.37, -3.863], [2.185, 4.37, -3.863], [-4.37, 8.74, -2.318], [0.0, 0.0, -2.318], [0.0, 4.37, -2.318], [0.0, 8.74, -2.318], [-4.37, 4.37, -2.318], [-4.37, 10.925, -0.772], [0.0, 2.185, -0.772], [0.0, 6.555, -0.772], [-4.37, 2.185, -0.772], [-4.37, 6.555, -0.772], [-2.185, 6.555, 0.772], [-2.185, 10.925, 0.772], [-6.555, 6.555, 0.772], [2.185, 6.555, 0.772], [-2.185, 2.185, 0.772], [-2.185, 8.74, 2.318], [-6.555, 4.37, 2.318], [2.185, 4.37, 2.318], [2.185, 8.74, 2.318], [-2.185, 4.37, 2.318], [0.0, 4.37, 3.863], [0.0, 8.74, 3.863], [-4.37, 4.37, 3.863], [-4.37, 8.74, 3.863], [-4.37, 13.11, 3.863], [0.0, 6.555, 5.408], [-4.37, 2.185, 5.408], [-4.37, 6.555, 5.408], [-4.37, 10.925, 5.408], [0.0, 2.185, 5.408], [-6.555, 6.555, 7.004], [2.196, 6.443, 6.949], [-2.197, 2.113, 6.927], [-2.173, 6.626, 6.927], [-2.196, 11.036, 6.949], [-2.185, 4.369, 8.306], [2.079, 8.609, 8.462], [-2.079, 8.87, 8.462], [-6.47, 4.401, 8.663], [2.099, 4.339, 8.664], [-0.119, 0.62, 9.719], [-4.252, 8.119, 9.718], [-4.109, 4.311, 10.129], [-0.262, 4.427, 10.129], [-0.0, 8.739, 10.209], [-0.72, 2.237, 11.683], [-3.651, 6.501, 11.681], [-3.631, 2.16, 11.717], [-0.741, 6.578, 11.717], [-4.37, 10.909, 15.133], [-2.186, 4.354, 15.1], [1.105, 5.44, 15.118], [-5.475, 3.268, 15.126], [-6.555, 6.538, 15.119], [-0.0, 8.725, 15.129], [-1.094, 1.062, 15.152], [-3.277, 7.646, 15.153], [-1.087, 6.532, 16.035], [-4.364, 5.446, 16.054], [2.172, 7.624, 16.078], [-7.649, 4.36, 16.084], [-3.284, 2.176, 16.038], [-0.007, 3.261, 16.051], [-2.173, 9.824, 16.079], [-5.462, 8.718, 16.08], [1.098, 5.442, 17.743], [-2.184, 4.354, 17.728], [-4.369, 10.91, 17.758], [-5.466, 3.266, 17.756], [-6.554, 6.539, 17.748], [-1.092, 1.07, 17.761], [-3.275, 7.638, 17.763], [0.002, 8.724, 17.751], [-1.089, 6.535, 18.677], [-4.365, 5.448, 18.686], [2.185, 7.629, 18.707], [-7.649, 4.355, 18.71], [-0.002, 3.26, 18.685], [-3.275, 2.171, 18.679], [-5.462, 8.725, 18.707], [-2.182, 9.819, 18.703], [1.104, 5.442, 21.63], [-2.168, 4.344, 21.617], [4.367, 6.537, 21.722], [-5.468, 3.248, 21.694], [-1.09, 6.531, 22.543], [-4.36, 5.459, 22.513], [2.169, 7.607, 22.608], [1.095, -0.007, 22.596], [0.014, 3.279, 22.586], [-3.27, 2.158, 22.551], [3.271, 4.347, 22.596], [-2.188, 9.782, 22.594]]}}], "notes_on_the_results": {"notes": ["in cell 2 the two interfaces together are rich in the semiconductor's anions, as the search could choose among a face's endings and add atoms; a real contact with fewer to draw on could have another barrier", "at hole barriers under 0.00 eV the Fermi level is inside r²SCAN's own valence band, whose holes may hold the barrier up", "the search could add or remove atoms at the chemical potentials given, as if from a reservoir, and the interface energy includes what that gained; had the two crystals been their only source, with pure elements left over, the same cells would give 1.08 J/m², or less if those elements reacted in turn"]}, "run_times": ["structure search with the learned potential PET-MAD, 2 runs (62 to 148 atoms): 468 to 903 s each on 16 vCPUs (AMD EPYC).", "r²SCAN relaxation in our DFT code, 2 runs (62 to 148 atoms): 39 to 140 s each on 16 vCPUs (AMD EPYC).", "r²SCAN single point in our DFT code (62 atoms): 99 s on 16 vCPUs (AMD EPYC).", "r²SCAN single point in our DFT code (148 atoms): 160 s on 60 vCPUs (Intel Xeon)."]}